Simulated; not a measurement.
{"formula": "Rb2(N3)I", "space_group": "P4/mbm", "property": "dielectric response", "method": {"name": "r²SCAN perturbation theory for the field, and r²SCAN+rVV10 finite displacements for the vibrations, at 0 K", "program": "dft", "known_error": "In our tests against measurements, in r²SCAN, electronic permittivities of main-group and closed-shell compounds were typically 4% too high (65 crystals), and static ones under 20 were 4% off (85, mostly measured at room temperature)."}, "notes": ["The indices and the reflectance, at normal incidence, hold well below the gap and above the vibrations, and the polarisability is by Clausius and Mossotti's relation. A single permittivity is a mean over directions, and the single index and the reflectance follow from the mean electronic permittivity. The principal indices are listed lowest first, and the birefringence is their spread.", "Tensors have x along a and y in the plane of a and b, and a Born tensor is that of the atom at its site's listed position, with a row for each direction of the field. An element's sites are numbered in the structure's order.", "The listed frequencies are harmonic, at Γ and transverse, with each degenerate set given once. Stability away from Γ wasn't calculated.", "The values leave out spin–orbit coupling.", "The remaining notes are on the crystal's structure and ground state.", "r²SCAN makes azides too stable beside N₂. So an azide can seem stable though the real one would release energy by giving off N₂.", "The gap in r²SCAN+rVV10 is typically 20 to 30% too narrow, by our tests.", "With spin–orbit coupling a gap in r²SCAN+rVV10 is usually too narrow, so it needn't be nearer the real one than the gap without."], "structure": {"cell": {"a": 6.218, "c": 7.924}, "sites": [["Rb", "4e", 0, 0, 0.2631], ["N", "2c", 0, 0.5, 0.5], ["N", "4h", 0.1339, 0.6339, 0.5], ["I", "2d", 0, 0.5, 0]], "relaxed_in": "r²SCAN+rVV10", "starting_structure": "a calculated one from the Materials Project"}, "values": {"static_permittivity": 5.48, "electronic_permittivity": 2.8, "ionic_permittivity": 2.68, "refractive_index": 1.67, "principal_refractive_indices": [1.591, 1.713, 1.713], "birefringence": 0.122, "reflectance_below_the_gap": 0.063, "electronic_polarisability_Å3_per_formula_unit": 13.7, "static_permittivity_tensor": [[5.71, 0, 0], [0, 5.71, 0], [0, 0, 5.0]], "electronic_permittivity_tensor": [[2.93, 0, 0], [0, 2.93, 0], [0, 0, 2.53]], "born_charges_e": [{"site": "Rb", "mean": 1.23, "tensor": [[1.23, 0.13, 0], [-0.13, 1.23, 0], [0, 0, 1.22]]}, {"site": "N1", "mean": 1.12, "tensor": [[1.78, 1.85, 0], [1.85, 1.78, 0], [0, 0, -0.22]]}, {"site": "N2", "mean": -1.24, "tensor": [[-1.53, -0.89, 0], [-0.89, -1.53, 0], [0, 0, -0.65]]}, {"site": "I", "mean": -1.09, "tensor": [[-1.18, 0.02, 0], [0.02, -1.18, 0], [0, 0, -0.91]]}], "infrared_active_frequencies_cm-1": [59, 66, 75, 87, 111, 142, 156, 658, 664, 2106], "permittivity_that_each_adds": [0.03, 0.51, 0.44, 0.01, 1.16, 0.38, 0.1, 0.0, 0.0, 0.04], "other_optical_frequencies_cm-1": [53, 61, 64, 74, 87, 107, 122, 161, 165, 219, 658, 1363, 1365], "highest_polar_longitudinal_frequency_cm-1": 2129}, "ground_state": {"method": "r²SCAN+rVV10", "program": "dft", "energy_above_hull_meV_per_atom": 0, "magnetic_order": "none"}, "notes_on_the_results": {"notes": ["Of the 2.68 that the ions add to the mean permittivity, 1.16 comes from the vibration at 111 cm⁻¹ (kinetic energy 74% N and 25% Rb), 0.51 from that at 66 cm⁻¹ (62% I, 26% Rb and 12% N) and 0.44 from that at 75 cm⁻¹ (61% I and 38% Rb). The polar vibrations' mean frequency, weighted by what each adds and taken over inverse squares, is 92 cm⁻¹.", "The lowest optical vibration's kinetic energy is 98% I, and the highest one's 100% N.", "The structure's symmetry forbids piezoelectricity."]}, "run_times": {"this_property": ["r²SCAN+rVV10 finite-difference Γ-point phonons with their ground state (12 atoms, 36 k-points): 33 s on 16 vCPUs (AMD EPYC).", "r²SCAN DFPT permittivity and Born charges with their ground state (12 atoms, 36 k-points, further k-points of its own for the field's response): 12 s on 16 vCPUs (AMD EPYC).", "Together these used 12 vCPU-minutes."]}}